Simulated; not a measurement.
{"material": "amorphous Hf₆₄Lu₃₆ oxide", "nominal_atomic_percent": {"Hf": 22.7, "Lu": 12.77, "O": 64.54}, "how_its_cells_were_made": "The learned potential PET-MAD-S 1.6 cooled 6 melts of about 100 atoms (starting temperature 4300 to 4500 K) at 97 to 280 K/ps, with its pressure corrected to DFT's, to 45% of their starting temperature, and then to 300 K in a few ps. VASP, in r²SCAN+rVV10 without spin, then relaxed each glass's atoms and volume at 0 K. Springs kept the hot anions from pairing. So fast a quench leaves more disorder than a real glass has, and the composition may really crystallise or unmix.", "cell": "Number 6 of 6. One cell's values scatter about the glass's.", "atoms_in_the_cell": {"Hf": 23, "Lu": 12, "O": 64}, "structure": {"method": "A learned potential's quench, last relaxed in r²SCAN+rVV10 by our DFT code.", "cubic_cell_side_angstrom": 10.913, "positions_angstrom": {"Hf": [[7.7, 6.31, 7.87], [6.73, 6.6, 2.45], [10.47, 0.5, 2.15], [9.58, 5.0, 1.71], [2.46, 9.11, 8.87], [6.34, 9.88, 0.68], [6.79, 4.57, 10.52], [4.6, 4.06, 2.11], [2.83, 0.68, 0.6], [8.31, 9.3, 6.36], [10.27, 7.94, 8.47], [9.04, 7.9, 0.39], [4.98, 5.76, 5.04], [2.68, 6.23, 7.25], [8.73, 1.9, 6.89], [0.7, 10.64, 5.5], [7.87, 2.1, 1.57], [3.0, 3.23, 8.12], [6.86, 0.06, 4.06], [5.63, 8.57, 8.77], [7.75, 3.82, 4.33], [8.45, 0.4, 9.71], [1.61, 3.56, 1.43]], "Lu": [[0.76, 2.89, 5.18], [9.53, 8.1, 3.57], [3.97, 6.32, 10.4], [6.04, 3.67, 7.49], [1.39, 8.47, 1.22], [10.32, 5.67, 6.05], [1.94, 6.06, 3.93], [3.73, 0.32, 6.44], [5.32, 1.17, 9.36], [0.84, 1.1, 8.57], [3.87, 9.22, 3.52], [10.09, 3.95, 9.42]], "O": [[3.37, 6.93, 5.46], [0.99, 3.23, 8.53], [5.72, 10.17, 2.55], [9.6, 3.67, 5.65], [3.87, 7.57, 8.3], [9.12, 7.42, 6.67], [8.46, 7.48, 9.4], [1.41, 4.99, 6.1], [8.03, 0.35, 5.88], [3.44, 2.44, 1.69], [7.89, 4.4, 8.65], [1.64, 10.51, 10.13], [5.54, 8.23, 10.78], [7.72, 8.26, 1.98], [6.78, 8.17, 7.21], [6.27, 3.34, 1.2], [6.84, 2.13, 3.49], [4.6, 10.87, 0.1], [2.57, 10.18, 1.95], [2.65, 7.95, 10.53], [9.07, 3.35, 2.82], [2.86, 5.13, 8.93], [1.28, 7.69, 7.8], [7.71, 9.1, 4.49], [10.68, 1.29, 6.48], [4.65, 2.02, 7.45], [1.63, 10.38, 7.38], [5.36, 3.5, 9.57], [9.42, 9.87, 8.17], [6.64, 10.21, 9.25], [10.81, 8.26, 10.32], [9.47, 1.17, 0.48], [5.5, 5.7, 1.02], [10.09, 5.8, 8.24], [2.99, 1.82, 9.57], [7.21, 2.84, 5.96], [6.14, 4.78, 3.52], [6.82, 5.44, 6.13], [6.07, 6.2, 9.12], [3.7, 4.68, 3.86], [5.2, 10.63, 5.09], [2.52, 10.16, 4.89], [7.31, 1.61, 8.36], [10.56, 9.47, 2.15], [0.42, 1.08, 3.93], [10.19, 9.37, 5.31], [3.06, 4.93, 1.05], [2.29, 2.07, 6.45], [8.56, 0.47, 2.77], [8.59, 3.66, 0.23], [5.39, 7.33, 3.72], [4.22, 4.73, 6.77], [8.08, 6.01, 0.72], [6.92, 1.0, 0.14], [8.36, 9.73, 0.1], [2.58, 7.62, 2.73], [4.2, 10.09, 8.28], [0.91, 4.15, 3.16], [9.72, 1.81, 8.82], [8.45, 5.87, 3.44], [0.05, 6.82, 4.47], [1.01, 1.66, 1.14], [10.36, 6.91, 1.72], [0.15, 4.47, 0.4]]}}, "density": {"method": "The volume that VASP's r²SCAN+rVV10 gave after the learned potential's quench.", "known_error": "It was 4% from the measured density (root mean square) in 45 oxide glasses and dense films.", "g_per_cm3": 9.24}, "thermal_conductivity": {"method": "Calculated by the harmonic theory of Allen and Feldman, in r²SCAN+rVV10 without spin, by our plane-wave PAW DFT code. That relaxed the cell's atoms again at its volume, to 0.003 eV/Å, and found its force constants by perturbation theory, at 500 eV and Γ. They were interpolated to 4×4×4 wavevectors, with the long-ranged forces of the Born charges. A mode's diffusivity sums its couplings to the others by the heat flux, and we gave that sum's delta function a Gaussian's standard deviation of 1.1 meV, which is four spacings of the lower half of the modes. The modes have Bose–Einstein statistics, and the structure is frozen at every temperature. Anharmonicity, the long free paths of sound waves, any electrons' heat and a film's interfaces are left out.", "known_error": "It usually reads low, and it failed its check on films. For about 55 bulk oxide glasses at room temperature, it gave a median 0.8 of the measured value, and 0.65 to 1.1 for eight in ten. About a quarter of those were measured as diffusivities, which we multiplied by our own heat capacities. For 19 oxide and nitride films the median was 0.8 too, but that range was 0.5 to 1.6, and it predicted the changes between one laboratory's films no better than assuming none. In–Zn and In–Ga–Zn oxides read 0.45 to 0.75, and no oxide of Hf or Zr could be checked. Other temperatures are nearly unchecked, and the cold values can be much lower still, as Si₃N₄'s was at 100 K.", "at_300_k_w_per_m_k": 0.784, "along_x_y_and_z_at_300_k_w_per_m_k": [0.794, 0.789, 0.768], "by_temperature_w_per_m_k": {"100 K": 0.395, "150 K": 0.538, "200 K": 0.647, "250 K": 0.727, "300 K": 0.784, "400 K": 0.854, "500 K": 0.893, "600 K": 0.916}}, "dielectric_response": {"method": "Perturbation theory in r²SCAN+rVV10 by our DFT code, on a shifted 2×2×2 mesh, with the ions' part from the harmonic modes at Γ. One soft mode can dominate that part in a cell.", "known_error": "These weren't themselves checked against measurements. In 356 oxide cells both constants were a median 2% above those of a method in VASP, whose static constant erred by about 25% against measured oxides. That one was 1.6 to 1.8 times too high for five of nine films with much La or Zr, and only 0.4 to 0.6 of the four highest measured constants, those of Nb₂O₅, SrTa₂O₆, LaLuO₃ and a bismuth borate.", "electronic_dielectric_constant": 4.12, "static_dielectric_constant": 15.7, "mean_born_charges_e": {"Hf": 4.81, "Lu": 3.72, "O": -2.43}}, "notes_on_the_results": {"remarks": ["1 of the 6 melts showed Bragg peaks at first, and ended amorphous only when cooled again, faster."]}, "run_times": ["r²SCAN+rVV10 relaxation, perturbation theory with a field and Allen–Feldman sums in our DFT code (99 atoms): 948 s on 16 vCPUs (AMD EPYC)."]}